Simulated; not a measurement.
{"formula": "Ti5Pt2C3", "space_group": "R-3m", "property": "orbital make-up of the electronic states", "method": {"name": "r²SCAN, with Löwdin's projections of the states", "program": "our DFT code", "known_error": "In our tests on 61 crystals, our DFT code and VASP agreed within 0.05 eV on a centre and 1 point on a share nine times in ten, but another choice of orbitals often changes a share by 10 to 60% of itself, and typically moves a centre by 0.1 eV, or by 0.3 for an early metal's d and 0.7 for a metal's p."}, "notes": ["Our DFT code projects the states on free atoms' orbitals, made orthogonal by Löwdin's method, and our own script averages over energy, so counts and shares are approximate.", "A shell's centre is the mean energy of the middle 80% of its filled states, over all its element's atoms, and its marks are the means around their 10% and 90% points. Its count includes its share of the bonds, so a formally empty shell has one too.", "Energies are from the Fermi level, and states are counted down to −12 eV, or −17 for Ti 3d and C 2p. A shell may have gaps between its marks, so its centre is a mean and needn't be a level. Weight in a distant band can pull a mark far out, and the centre too.", "Densities of states are of both spins, and are converged to about 5%, except beside narrow peaks and in dips. Those at the Fermi level are averaged over about 0.1 eV, so beside a steep edge they take in its tail.", "The rest of the states lies in shells that aren't named, such as most elements' outer s, or in no orbital, as between the atoms. Most metals' empty p shells aren't projected on, so their neighbours' counts and shares take in part of that weight.", "These states are calculated without spin–orbit coupling, which would split Pt 5d."], "values": {"filled_shells": {"Ti 3d": {"electrons_per_atom": 2.8, "centre_eV": -2.86, "lower_mark_eV": null, "upper_mark_eV": -0.4}, "Pt 5d": {"electrons_per_atom": 9.0, "centre_eV": -3.77, "lower_mark_eV": -5.2, "upper_mark_eV": -1.8}, "C 2p": {"electrons_per_atom": 3.4, "centre_eV": -3.48, "lower_mark_eV": -5.2, "upper_mark_eV": -2.2}}, "states_at_the_fermi_level_per_eV_per_atom": 0.67, "mean_states_per_eV_per_atom_in_ranges_from_the_fermi_level": {"−1.5 to 0 eV": 0.43, "−0.3 to 0 eV": 0.48, "0 to 0.3 eV": 0.67, "0 to 1.5 eV": 0.56}, "shares_at_the_fermi_level_percent": {"Ti 3d": 65, "Pt 5d": 10, "C 2p": 5, "the rest": 20}, "states_at_the_fermi_level_per_eV_per_atom_of_its_element": {"Ti 3d": 0.88, "Pt 5d": 0.33, "C 2p": 0.1}}, "structure": {"cell": {"a": 3.027, "c": 47.284}, "sites": [["Ti", "3a", 0, 0, 0], ["Ti", "6c", 0, 0, 0.1921], ["Ti", "6c", 0, 0, 0.282], ["Pt", "6c", 0, 0, 0.0965], ["C", "3b", 0, 0, 0.5], ["C", "6c", 0, 0, 0.3608]], "relaxed_in": "r²SCAN", "starting_structure": "a calculated one, made by putting other elements into a structure from the Materials Project or the Crystallography Open Database and relaxing it with the learned potential PET-OMat"}, "ground_state": {"method": "r²SCAN", "program": "our DFT code", "energy_above_hull_meV_per_atom": 59, "magnetic_order": "none"}, "notes_on_the_results": {"notes": ["Part of Ti 3d lies far down, among the s bands, which pull its lower mark down to −7.1 eV, so that isn't given as a value.", "Within 1.5 eV of the Fermi level the density of states, per eV and atom and averaged over about 0.1 eV, is highest (0.94) at the upper end of that range. Within 1.5 eV of the Fermi level it is lowest (0.20) at −1.40 eV."]}, "run_times": {"this_property": ["Our DFT code, r²SCAN single point with density of states (10 atoms, 13×13×13 k-mesh, 25×25×25 k-mesh for the density of states): 60 s on 16 vCPUs (AMD EPYC)."]}}